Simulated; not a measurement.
{"formula": "V5Mn4Fe", "space_group": "P4/mmm", "property": "electric field gradients and quadrupole couplings", "method": {"name": "r²SCAN", "program": "dft", "known_error": "In our tests on 74 crystals, none a known magnet or with a U, 83 quadrupole couplings lay typically 10% from the measured ones, but small ones can be far off, and in four salts with nearly degenerate d orbitals Fe's Mössbauer splittings were mostly 1.6 to 3 times too large."}, "notes": ["The gradients are for atoms at rest. Vzz is the tensor's principal value of largest size. A coupling is the size of eQVzz/h, for the isotope's tabulated quadrupole moment Q (Stone, IAEA, INDC(NDS)-0833, 2021). A site's number counts its element's sites in the structure's order.", "The gradients are those of the magnetic state, whose order, uneven filling of the orbitals or slight distortion can give a site a gradient or an asymmetry that the structure's symmetry forbids. Where it makes a site's atoms differ, the largest is given. An NQR line leaves out the hyperfine field of that order, which would split it.", "The remaining notes are on the crystal's structure and ground state.", "r²SCAN puts the magnetic metals Cr, Fe and Co too low in energy beside many of their compounds, so one that has been made can seem unstable, most of all where that element is among its competing phases.", "r²SCAN can give a metal moments that are too large, or that the real one lacks, and can choose the wrong order.", "r²SCAN's large moments on V made several metals' volumes over 5% too large in our tests."], "caution": "Some of these results are doubtful; see the notes after them.", "values": {"sites": {"V1": {"Vzz_1e21_V_per_m2": -0.03}, "V2": {"Vzz_1e21_V_per_m2": 0.12, "asymmetry": 0.0, "Vzz_axis": "along c", "isotope": "51V", "quadrupole_coupling_size_MHz": 0.149, "highest_NQR_line_MHz": 0.032}, "V3": {"Vzz_1e21_V_per_m2": -0.34, "asymmetry": 0.0, "Vzz_axis": "along c", "isotope": "51V", "quadrupole_coupling_size_MHz": 0.425, "highest_NQR_line_MHz": 0.091}, "Mn1": {"Vzz_1e21_V_per_m2": -0.16, "asymmetry": 0.0, "isotope": "55Mn", "quadrupole_coupling_size_MHz": 1.26, "highest_NQR_line_MHz": 0.377}, "Mn2": {"Vzz_1e21_V_per_m2": 0.12, "asymmetry": 0.0, "isotope": "55Mn", "quadrupole_coupling_size_MHz": 0.939, "highest_NQR_line_MHz": 0.282}, "Fe": {"Vzz_1e21_V_per_m2": 0.11, "asymmetry": 0.0}}}, "structure": {"cell": {"a": 2.973, "c": 14.997}, "sites": [["V", "1a", 0, 0, 0], ["V", "2g", 0, 0, 0.2003], ["V", "2g", 0, 0, 0.4017], ["Mn", "2h", 0.5, 0.5, 0.0998], ["Mn", "2h", 0.5, 0.5, 0.2993], ["Fe", "1d", 0.5, 0.5, 0.5]], "relaxed_in": "r²SCAN", "starting_structure": "a calculated one from the Open Quantum Materials Database"}, "ground_state": {"method": "r²SCAN", "program": "dft", "energy_above_hull_meV_per_atom": 6, "magnetic_order": "ferrimagnetic"}, "notes_on_the_results": {"notes": ["At V1, a coarser mesh of k-points changes the gradient by 41%.", "By Löwdin's projections, V1's d orbitals hold 3.94 electrons, and dxy + dx²−y² − (dxz + dyz)/2 − dz² is 0.00, with z along the axis of Vzz; V2's d orbitals hold 3.94 electrons, and dxy + dx²−y² − (dxz + dyz)/2 − dz² is 0.00, with z along the axis of Vzz; V3's d orbitals hold 3.93 electrons, and dxy + dx²−y² − (dxz + dyz)/2 − dz² is −0.01, with z along the axis of Vzz. These counts move charge from anions to cations, so they compare only between sites with like neighbours, and to about 0.03 electron. A positive imbalance makes Vzz more positive, but uneven p orbitals, which aren't counted, often outweigh it.", "At Mn1, Mn2 and Fe, a coarser mesh of k-points may change the gradient by up to a quarter, or by 0.04 × 10²¹ V/m² where it is small.", "At V1 the asymmetry comes out as 0.00, with Vzz along c, and 51V's coupling and highest NQR line as 0.041 and 0.009 MHz. Only Vzz is given as a value, and it shows only that the gradient is near zero, since in a metal so small a one may be mostly the k-mesh's noise."]}, "run_times": {"this_property": ["r²SCAN single point with electric field gradients, 2 runs (10 atoms, spin-polarised): 56 s (1,350 k-points) and 1.9 min (3,136 k-points) on 16 vCPUs (AMD EPYC).", "r²SCAN single point (10 atoms, 676 k-points, spin-polarised): 93 s on 4 vCPUs (AMD EPYC).", "Together these used 51 vCPU-minutes."]}}